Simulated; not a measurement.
{"formula": "Ba4Ga4SnSe12", "space_group": "P-42_1c", "property": "relaxed structure and ground state", "method": {"name": "RPBE", "program": "dft", "in_general": "The crystal is relaxed with density functional theory in a plane-wave PAW code, using RPBE, a GGA functional, with spin. DFT starts from a learned potential's guess (PET-MAD or PET-OMat) where that lies near the starting structure, and from the starting structure too where the guess goes far. A few collinear magnetic orders are tried wherever a moment survives, and the relaxation keeps the starting symmetry unless such an order lowers it. All this is at 0 K, for perfectly ordered crystals, without zero-point energy, spin–orbit coupling, a Hubbard U or long-range dispersion forces."}, "structure": {"cell": {"a": 14.187, "c": 6.667}, "sites": [["Ba", "8e", 0.0171, 0.3081, 0.4565], ["Ga", "8e", 0.1421, 0.7553, 0.9593], ["Sn", "2a", 0, 0, 0], ["Se", "8e", 0.0156, 0.6418, 0.9585], ["Se", "8e", 0.0954, 0.8942, 0.7558], ["Se", "8e", 0.1937, 0.7895, 0.3055]], "relaxed_in": "RPBE", "starting_structure": "a measured one from the Crystallography Open Database", "before_relaxation": {"space_group": "P-42_1c", "cell": {"a": 13.607, "c": 6.509}, "sites": [["Ba", "8e", 0.0213, 0.3015, 0.4539], ["Ga", "8e", 0.1412, 0.7594, 0.9468], ["Sn", "2a", 0, 0, 0], ["Se", "8e", 0.0125, 0.6402, 0.9571], ["Se", "8e", 0.0877, 0.899, 0.7508], ["Se", "8e", 0.1962, 0.793, 0.2931]]}}, "values": {"volume_Å3_per_atom": 31.95, "density_g_per_cm3": 4.69, "formation_energy_eV_per_atom": -1.147, "band_gap_eV": 1.37, "least_direct_gap_eV": 1.37, "magnetic_order": "none"}, "measured": ["Measured at 153 K: a = 13.607 Å and c = 6.509 Å (Yin et al., Dalton Transactions, 2014; COD 7033349). The relaxed volume is 11.3% larger. In the measured cell, the relaxed fractional coordinates put every atom within 0.13 Å of its measured place."], "notes_on_the_results": {"notes": ["Relaxed Ba₄Ga₄SnSe₁₂: space group P-42_1c, 42 atoms in the primitive cell, 31.95 Å³ per atom, 4.69 g/cm³", "Neighbours: Ba has 8 Se at 3.37 to 3.84 Å [1 more Se at 4.47 Å]. Ga has 4 Se at 2.41 to 2.49 Å [GaSe₄ tetrahedron, angles 102 to 116°]. Sn has 4 Se at 2.60 Å [SnSe₄ tetrahedron, angles 102 to 113°]. Se1 has 1 Ga at 2.41 Å and 4 Ba at 3.37 to 3.45 Å. Se2 has 1 Ga at 2.48 Å, 1 Sn at 2.60 Å (Ga–Se–Sn 105°) and 2 Ba at 3.56 and 3.84 Å. Se3 has 2 Ga at 2.47 and 2.49 Å (109° apart) and 2 Ba at 3.45 and 3.56 Å. The shortest Ba–Ga distance is 3.93 Å.", "Formation energy: −1.147 eV per atom, from bcc Ba (space group Im-3m), α-Ga (space group Cmce), grey Sn (space group Fd-3m) and trigonal Se (space group P3_121).", "Magnetism: no moments survive from a start with parallel spins.", "Band gap (RPBE): 1.37 eV, direct, at Γ."]}, "run_times": {"this_calculation": ["The learned potential PET-MAD, first guess at the structure, which DFT may not use (42 atoms): 18 s on 4 vCPUs (AMD EPYC).", "RPBE single point, 2 runs (42 atoms): 84 s (32 k-points) and 99 s (8 k-points, spin-polarised) on 4 vCPUs (AMD EPYC).", "RPBE relaxation (42 atoms, 8 k-points, 7 steps): 32 s on 16 vCPUs (AMD EPYC).", "RPBE single point with band energies (42 atoms, 8 k-points, bands at 40 k-points): 2.7 min on 16 vCPUs (Intel Xeon).", "RPBE single point with band energies (42 atoms, 8 k-points, bands at 5 k-points): 43 s on 4 vCPUs (AMD EPYC).", "Together these used 68 vCPU-minutes."]}}